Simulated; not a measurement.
{"formula": "AgPtO2", "space_group": "C2/m", "property": "spin–orbit splittings at the band edges", "method": {"name": "r²SCAN with spin–orbit coupling", "program": "dft", "known_error": "In our tests on 11 semiconductors with no atom heavier than tellurium, r²SCAN's split-off energies were typically 5% under the measured ones (in Carrier and Wei, arXiv:cond-mat/0403409), while its gaps are usually too narrow, and its spin splittings have had only one test against measurement (Sakano et al., arXiv:1205.3005)."}, "notes": ["The bands, and so the gap, were made self-consistent with spin–orbit coupling, with no atom moved.", "The crystal has an inversion, which with time reversal keeps every level twofold, so no band's spins are split.", "Coordinates of k are in the reciprocal axes of the conventional cell.", "The remaining notes are on the crystal's structure and ground state.", "r²SCAN puts Cu's and Ag's filled d levels too high, so such a compound's gap is typically 0.8 to 1.5 eV too narrow, and can close."], "caution": "The crystal's structure or ground state is in some doubt; see the notes after the results.", "values": {"r²SCAN_gap_without_the_coupling_eV": 0.28, "r²SCAN_gap_with_the_coupling_eV": 0.33, "valence_top_at": "zone-boundary point k = (0.5, 0.5, −0.5)", "conduction_bottom_at": "near k = (0, 0.33, 0.5)", "valence_spin_splitting_meV": 0, "valence_spin_splitting_coefficient_α_eV_Å": 0, "conduction_spin_splitting_meV": 0, "conduction_spin_splitting_coefficient_α_eV_Å": 0}, "structure": {"cell": {"a": 10.624, "b": 3.081, "c": 6.453, "beta": 94.83}, "sites": [["Ag", "4i", 0.1387, 0, 0.449], ["Pt", "4i", 0.3842, 0, 0.0557], ["O", "4i", 0.069, 0, 0.7526], ["O", "4i", 0.1833, 0, 0.1291]], "relaxed_in": "r²SCAN", "starting_structure": "a calculated one from the Alexandria database"}, "ground_state": {"method": "r²SCAN", "program": "dft", "energy_above_hull_meV_per_atom": 51, "magnetic_order": "none"}, "notes_on_the_results": {"notes": ["Without the coupling, neither edge is a threefold level that lies clear of the other bands, so no split-off energy is given.", "The remaining notes are on the crystal's structure and ground state.", "Another structure of this formula, one from the Materials Project in space group P2/m, lies 28 meV per atom below the crystal."]}, "run_times": {"this_property": ["r²SCAN+SOC single point with band energies (8 atoms, 144 k-points, with a search for the band edges over many further k-points): 10 s on 16 vCPUs (AMD EPYC)."]}}